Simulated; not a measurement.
{"material": "Sc₃Si₅ on InAlAs₂(110)", "family": "semiconductors under one contact", "design": {"semiconductor": "InAlAs2", "face": "(110)", "contact": "Sc3Si5"}, "name": "Sc₃Si₅ on InAlAs₂(110)", "semiconductor": "InAlAs2", "semiconductor_face": "(110)", "contact": "Sc3Si5", "contact_structure": "AlB₂ type with ordered vacancies", "contact_space_group": "P-62m", "spin": "none, so any magnetic order is left out", "terminating_element": null, "segregated_element": null, "method": "Periodic cells of alternating semiconductor and contact, each with two interfaces and its own orientation of the contact, which takes the strain. The learned potential PET-MAD chose each cell's endings and arrangement. Our DFT code then relaxed all but the semiconductor's middle in r²SCAN (PAW, 480 eV). A barrier joins r²SCAN's Fermi level to the bulk's HSE06 band edges through the electrostatic potential in that middle, with spin–orbit coupling in the valence edge. It and the interface energy are means of the cell's two interfaces. The interface energy is against the bulk semiconductor and the strained contact, whose strain energy is the learned potential's, at the chemical potentials given, which are in the middle of any range that is left free, and against the pure element for any added atoms. That with no reservoir has each cell at the potentials that favour it least, of those that the two crystals allow with the difference between the two mixed elements held as given. A relaxation has settled once its forces are under 0.12 eV/Å and the next step promises under 0.03 eV, or once they are under 0.35 eV/Å and two steps have gained under 0.03 eV.", "check_against_measurements": {"summary": "The calculated electron barriers were compared with 84 published values, for cleanly laid metals and a few silicides on 16 semiconductors, and their difference between two semiconductors under one contact was 0.42 eV off (root mean square), or 0.38 eV without two partly finished cases. Diamond, SiC, GaN and ZnO were then set aside, as their barriers had been 0.6 to 1.2 eV off in separate checks of changing the contact, and on the other eleven it was 0.30 eV off, against 0.58 eV for predicting none, with barriers that were 0.16 eV too low on average, and nearly 0.4 eV on ZnS, ZnTe and CdTe. The difference between two contacts on one III–V crystal was worse than predicting none, and so was that between two nitrides or other such compounds on Si or Ge. On Ge, counting a later comparison, six of the seven contacts that were calculated under 0.35 eV measure 0.49 to 0.60. The ordered alloys, InAs, GaSb, AlSb, AlP, BP, BAs, BeTe, CdSe, the polar faces of CdS, compound contacts on any of these but Si and Ge, hole barriers, interface energies and the effect of changing the face are unchecked.", "properties": {"electron barrier": {"bar": "missed, with an error in a change of 0.42 eV, against a bar of 0.40 and 1.50 for predicting no change, once two partly finished cases are counted", "least_change_taken_as_resolved": "0.45 eV"}}, "failed": {"a barrier's change between two contacts on one III–V crystal": "an error in a change of 0.22 eV, against a bar of 0.40 and 0.17 for predicting no change", "a barrier's change between two nitrides or other such compounds on Si or Ge": "an error in a change of 0.36 eV, against a bar of 0.40 and 0.26 for predicting no change"}}, "notes": ["arsenic's chemical potential is against its layers as r²SCAN relaxed them, which lie much further apart than in grey arsenic", "every interface is clean and at 0 K; the search lets the outer 3 to 4 Å of each crystal mix, which for a reactive metal can take up most or all of the contact, as that may be only 11 Å thick", "the search is short and can miss the lowest arrangement, and the barriers have no image lowering or band bending", "the k-mesh is shifted to leave out the zone's centre, so states at a band's very edge aren't sampled; a negative barrier means that the Fermi level lies in the band, and its size is rough", "VASP supplied the band edges' small steps from the k-mesh to the true extrema, and the spin–orbit shift", "the two mixed elements' chemical potentials differ as the energies of formation of InAs and AlAs do, or as nearly as the contact allows", "InAlAs₂ is an ordered crystal, which stands for the alloy with equal parts"], "caution": "Some of these results are doubtful; see the notes after them.", "electron_barrier_eV": 0.31, "hole_barrier_eV": 1.05, "hse06_band_gap_eV": 1.36, "interface_energy_J_per_m2": -0.38, "interface_energy_with_no_reservoir_J_per_m2": 0.45, "values_are": "means over the cells", "cells_without_a_result": 0, "barrier_standard_error_eV": 0.17, "barrier_standard_error_is": "from these cells' scatter", "chemical_potentials_against_the_elements_eV": {"In": -0.37, "Al": -0.85, "As": -0.37, "Sc": -0.86, "Si": -0.51}, "cells": [{"contact_face": "(10-10)", "contact_strains_percent": [7.0, -6.3], "area_angstrom2": 49.0, "formula": "Al10As24In12Sc16Si18", "electron_barrier_eV": 0.48, "hole_barrier_eV": 0.88, "interface_energy_J_per_m2": -0.44, "depth_of_the_deepest_atom_whose_bonding_differs_from_the_bulks_angstrom": 4.0, "k_mesh": [4, 4, 1], "largest_force_eV_per_angstrom": 0.046, "relaxation_settled": true, "thickest_mixed_layer_angstrom": 0.2, "contact_atoms": 34, "contact_atoms_over_3.6_angstrom_from_the_semiconductors": 18, "structure_from_the_learned_potential": {"lattice_angstrom": [[4.156, 5.901, 0.0], [-4.156, 5.901, 0.0], [0.237, -0.004, 35.793]], "species": ["Sc", "Sc", "Si", "Si", "Si", "Si", "Sc", "Sc", "As", "Sc", "In", "As", "As", "In", "As", "Al", "Al", "As", "As", "As", "In", "In", "Al", "As", "Al", "As", "As", "As", "In", "In", "Al", "As", "Al", "As", "As", "As", "In", "In", "Al", "As", "Al", "As", "As", "As", "In", "In", "As", "Al", "Al", "As", "In", "As", "As", "In", "Sc", "As", "Sc", "Sc", "Si", "Si", "Si", "Si", "Sc", "Sc", "Sc", "Sc", "Si", "Si", "Si", "Si", "Sc", "Sc", "Si", "Si", "Si", "Si", "Si", "Si", "Sc", "Sc"], "cartesian_positions_angstrom": [[-2.236, 7.548, -13.513], [1.963, 7.529, -13.403], [-0.14, 11.652, -13.052], [-0.124, 5.81, -12.999], [-0.075, 9.307, -12.838], [-0.173, 3.445, -12.851], [1.949, 4.552, -11.5], [-2.193, 4.719, -11.338], [-2.648, 7.471, -10.854], [-0.017, 7.549, -10.605], [3.01, 7.264, -10.3], [-0.117, 4.93, -9.498], [-0.079, 10.368, -9.426], [1.802, 3.231, -8.784], [2.112, 7.373, -7.49], [-0.107, 11.73, -7.287], [0.073, 5.97, -7.258], [-2.139, 7.157, -7.145], [0.0, 10.455, -5.194], [0.0, 4.554, -5.194], [2.078, 2.951, -5.194], [2.078, 8.852, -5.194], [4.156, 5.901, -3.117], [-2.078, 7.249, -3.117], [0.0, 5.901, -3.117], [2.078, 7.249, -3.117], [0.0, 10.455, -1.039], [0.0, 4.554, -1.039], [2.078, 2.951, -1.039], [2.078, 8.852, -1.039], [4.156, 5.901, 1.039], [-2.078, 7.249, 1.039], [0.0, 5.901, 1.039], [2.078, 7.249, 1.039], [0.0, 10.455, 3.117], [0.0, 4.554, 3.117], [2.078, 2.951, 3.117], [2.078, 8.852, 3.117], [4.156, 5.901, 5.194], [-2.078, 7.249, 5.194], [0.0, 5.901, 5.194], [2.078, 7.249, 5.194], [-0.021, 4.518, 7.262], [0.016, 10.502, 7.304], [-2.054, 8.916, 7.155], [2.04, 8.801, 7.38], [-2.011, 7.217, 9.152], [0.078, 5.822, 9.347], [-0.046, 11.911, 9.356], [2.034, 7.345, 9.627], [-1.822, 9.154, 10.831], [0.043, 4.46, 11.493], [0.098, 10.845, 11.579], [1.062, 7.234, 12.424], [-0.055, 1.657, 12.662], [-1.578, 7.496, 12.916], [-1.995, 4.738, 13.42], [2.171, 4.541, 13.568], [0.034, 3.403, 14.911], [0.14, 9.352, 14.938], [0.081, 11.716, 15.077], [0.1, 5.746, 15.139], [2.15, 7.527, 15.486], [-1.962, 7.55, 15.587], [-1.984, 4.608, 16.969], [2.187, 4.58, 16.988], [0.124, 8.628, 17.158], [0.072, 2.713, 17.153], [0.112, 6.337, 17.487], [0.094, 0.441, 17.454], [2.176, 7.688, 18.935], [-1.983, 7.712, 18.936], [0.116, 10.159, 18.945], [0.091, 4.253, 18.926], [0.11, 6.339, 20.419], [0.092, 0.436, 20.392], [0.122, 8.613, 20.715], [0.068, 2.729, 20.717], [2.168, 4.576, 20.88], [-1.975, 4.606, 20.898]]}, "structure_relaxed_in_r2scan": {"lattice_angstrom": [[4.156, 5.901, 0.0], [-4.156, 5.901, 0.0], [0.225, -0.003, 35.794]], "species": ["Sc", "Sc", "Si", "Si", "Si", "Si", "Sc", "Sc", "As", "Sc", "In", "As", "As", "In", "As", "Al", "Al", "As", "As", "As", "In", "In", "Al", "As", "Al", "As", "As", "As", "In", "In", "Al", "As", "Al", "As", "As", "As", "In", "In", "Al", "As", "Al", "As", "As", "As", "In", "In", "As", "Al", "Al", "As", "In", "As", "As", "In", "Sc", "As", "Sc", "Sc", "Si", "Si", "Si", "Si", "Sc", "Sc", "Sc", "Sc", "Si", "Si", "Si", "Si", "Sc", "Sc", "Si", "Si", "Si", "Si", "Si", "Si", "Sc", "Sc"], "cartesian_positions_angstrom": [[-2.235, 7.551, -13.495], [1.991, 7.53, -13.436], [-0.137, 11.632, -13.052], [-0.1, 5.83, -12.977], [-0.058, 9.283, -12.831], [-0.163, 3.465, -12.888], [1.959, 4.568, -11.492], [-2.162, 4.708, -11.362], [-2.633, 7.438, -10.813], [-0.03, 7.531, -10.624], [3.012, 7.311, -10.353], [-0.111, 4.904, -9.485], [-0.081, 10.398, -9.441], [1.839, 3.215, -8.772], [2.096, 7.372, -7.472], [-0.124, 11.738, -7.298], [0.07, 5.969, -7.268], [-2.143, 7.148, -7.126], [0.0, 10.455, -5.194], [0.0, 4.554, -5.194], [2.078, 2.951, -5.194], [2.078, 8.852, -5.194], [4.156, 5.901, -3.117], [-2.078, 7.249, -3.117], [0.0, 5.901, -3.117], [2.078, 7.249, -3.117], [0.0, 10.455, -1.039], [0.0, 4.554, -1.039], [2.078, 2.951, -1.039], [2.078, 8.852, -1.039], [4.156, 5.901, 1.039], [-2.078, 7.249, 1.039], [0.0, 5.901, 1.039], [2.078, 7.249, 1.039], [0.0, 10.455, 3.117], [0.0, 4.554, 3.117], [2.078, 2.951, 3.117], [2.078, 8.852, 3.117], [4.156, 5.901, 5.194], [-2.078, 7.249, 5.194], [0.0, 5.901, 5.194], [2.078, 7.249, 5.194], [-0.018, 4.525, 7.259], [0.029, 10.502, 7.292], [-2.047, 8.921, 7.162], [2.051, 8.794, 7.388], [-2.001, 7.199, 9.13], [0.095, 5.823, 9.362], [-0.045, 11.905, 9.36], [2.046, 7.34, 9.615], [-1.85, 9.128, 10.823], [0.049, 4.48, 11.508], [0.1, 10.814, 11.561], [1.088, 7.294, 12.476], [-0.023, 1.64, 12.686], [-1.576, 7.449, 12.871], [-2.022, 4.714, 13.438], [2.163, 4.554, 13.561], [0.022, 3.377, 14.904], [0.13, 9.366, 14.965], [0.064, 11.73, 15.049], [0.103, 5.725, 15.133], [2.13, 7.528, 15.515], [-1.954, 7.55, 15.562], [-1.988, 4.597, 16.896], [2.198, 4.57, 16.922], [0.116, 8.627, 17.178], [0.079, 2.727, 17.151], [0.114, 6.324, 17.47], [0.084, 0.446, 17.429], [2.174, 7.709, 18.936], [-1.984, 7.699, 18.934], [0.098, 10.193, 18.94], [0.098, 4.288, 18.928], [0.107, 6.347, 20.438], [0.076, 0.423, 20.404], [0.112, 8.629, 20.715], [0.075, 2.726, 20.693], [2.148, 4.57, 20.947], [-1.977, 4.596, 20.974]]}}, {"contact_face": "(10-10)", "contact_strains_percent": [7.0, -6.3], "area_angstrom2": 49.0, "formula": "Al12As27In12Sc16Si19", "electron_barrier_eV": 0.15, "hole_barrier_eV": 1.21, "interface_energy_J_per_m2": -0.32, "k_mesh": [4, 4, 1], "largest_force_eV_per_angstrom": 0.041, "relaxation_settled": true, "thickest_mixed_layer_angstrom": 0.0, "contact_atoms": 35, "contact_atoms_over_3.6_angstrom_from_the_semiconductors": 21, "structure_from_the_learned_potential": {"lattice_angstrom": [[4.156, 5.901, 0.0], [-4.156, 5.901, 0.0], [0.049, -1.401, 38.557]], "species": ["Sc", "Sc", "Si", "Si", "Si", "Si", "Sc", "Sc", "Si", "As", "Sc", "In", "In", "As", "As", "Al", "Al", "As", "As", "As", "As", "In", "In", "Al", "Al", "As", "As", "As", "As", "In", "In", "Al", "As", "Al", "As", "As", "As", "In", "In", "Al", "As", "Al", "As", "As", "As", "In", "In", "Al", "As", "Al", "As", "As", "As", "In", "In", "Al", "Al", "As", "As", "Sc", "As", "As", "Sc", "Sc", "Si", "Si", "Si", "Si", "Sc", "Sc", "Sc", "Sc", "Si", "Si", "Si", "Si", "Sc", "Sc", "Si", "Si", "Si", "Si", "Si", "Si", "Sc", "Sc"], "cartesian_positions_angstrom": [[-0.04, 5.92, -17.931], [4.092, 5.919, -17.913], [-2.133, 7.656, -17.458], [2.032, 7.702, -17.479], [-2.128, 4.144, -17.26], [2.036, 4.145, -17.274], [-0.057, 8.8, -15.951], [-0.006, 2.995, -15.946], [0.806, 6.189, -15.284], [3.334, 6.274, -15.234], [-2.09, 5.844, -15.181], [1.999, 8.408, -13.788], [-2.08, 8.651, -13.7], [0.028, 10.521, -13.556], [0.009, 4.647, -13.576], [0.009, 11.786, -11.389], [0.014, 5.885, -11.398], [-2.068, 7.255, -11.463], [2.093, 7.242, -11.444], [0.005, 10.443, -9.341], [0.008, 4.544, -9.346], [2.085, 8.858, -9.35], [-2.074, 8.848, -9.347], [0.001, 11.804, -7.258], [0.004, 5.901, -7.26], [2.08, 7.247, -7.285], [-2.075, 7.243, -7.282], [0.0, 10.455, -5.194], [0.0, 4.554, -5.194], [2.078, 2.951, -5.194], [2.078, 8.852, -5.194], [4.156, 5.901, -3.117], [-2.078, 7.249, -3.117], [0.0, 5.901, -3.117], [2.078, 7.249, -3.117], [0.0, 10.455, -1.039], [0.0, 4.554, -1.039], [2.078, 2.951, -1.039], [2.078, 8.852, -1.039], [4.156, 5.901, 1.039], [-2.078, 7.249, 1.039], [0.0, 5.901, 1.039], [2.078, 7.249, 1.039], [0.0, 10.455, 3.117], [0.0, 4.554, 3.117], [2.078, 2.951, 3.117], [2.078, 8.852, 3.117], [4.156, 5.901, 5.194], [-2.078, 7.249, 5.194], [0.0, 5.901, 5.194], [2.078, 7.249, 5.194], [0.059, 10.392, 7.207], [-0.062, 4.493, 7.209], [-2.081, 8.853, 7.3], [2.076, 8.678, 7.422], [0.146, 11.756, 9.212], [-0.159, 5.854, 9.216], [-2.083, 7.523, 9.622], [2.071, 7.086, 9.662], [2.077, 4.416, 11.073], [0.53, 10.29, 11.116], [-0.526, 4.386, 11.121], [-0.022, 1.545, 11.791], [0.017, 7.445, 11.793], [2.076, 8.614, 13.253], [-2.079, 8.608, 13.273], [2.077, 6.258, 13.382], [-2.08, 6.274, 13.39], [0.015, 10.424, 13.809], [-0.02, 4.523, 13.81], [0.001, 7.459, 15.263], [-0.002, 1.561, 15.263], [-2.08, 3.418, 15.474], [2.078, 3.444, 15.484], [-2.076, 5.716, 15.761], [2.081, 5.715, 15.761], [0.003, 10.256, 17.247], [-0.008, 4.352, 17.244], [2.083, 7.788, 17.249], [-2.073, 7.78, 17.232], [-2.081, 5.702, 18.726], [2.082, 5.708, 18.709], [-2.084, 3.422, 19.032], [2.076, 3.412, 19.03], [0.008, 1.555, 19.189], [-0.008, 7.453, 19.182]]}, "structure_relaxed_in_r2scan": {"lattice_angstrom": [[4.156, 5.901, 0.0], [-4.156, 5.901, 0.0], [0.054, -1.425, 38.578]], "species": ["Sc", "Sc", "Si", "Si", "Si", "Si", "Sc", "Sc", "Si", "As", "Sc", "In", "In", "As", "As", "Al", "Al", "As", "As", "As", "As", "In", "In", "Al", "Al", "As", "As", "As", "As", "In", "In", "Al", "As", "Al", "As", "As", "As", "In", "In", "Al", "As", "Al", "As", "As", "As", "In", "In", "Al", "As", "Al", "As", "As", "As", "In", "In", "Al", "Al", "As", "As", "Sc", "As", "As", "Sc", "Sc", "Si", "Si", "Si", "Si", "Sc", "Sc", "Sc", "Sc", "Si", "Si", "Si", "Si", "Sc", "Sc", "Si", "Si", "Si", "Si", "Si", "Si", "Sc", "Sc"], "cartesian_positions_angstrom": [[-0.072, 5.984, -17.931], [4.123, 5.98, -17.921], [-2.14, 7.754, -17.469], [2.039, 7.697, -17.435], [-2.139, 4.166, -17.298], [2.035, 4.256, -17.25], [-0.076, 8.779, -15.931], [-0.005, 3.052, -15.927], [0.695, 6.124, -15.292], [3.404, 6.276, -15.197], [-2.119, 5.983, -15.212], [1.988, 8.37, -13.827], [-2.084, 8.709, -13.662], [0.056, 10.468, -13.514], [-0.05, 4.628, -13.542], [0.017, 11.763, -11.387], [0.017, 5.895, -11.401], [-2.072, 7.246, -11.445], [2.106, 7.232, -11.461], [0.007, 10.426, -9.32], [0.005, 4.542, -9.335], [2.089, 8.839, -9.377], [-2.078, 8.836, -9.356], [0.004, 11.798, -7.265], [0.004, 5.899, -7.268], [2.084, 7.248, -7.283], [-2.076, 7.245, -7.27], [0.0, 10.455, -5.194], [0.0, 4.554, -5.194], [2.078, 2.951, -5.194], [2.078, 8.852, -5.194], [4.156, 5.901, -3.117], [-2.078, 7.249, -3.117], [0.0, 5.901, -3.117], [2.078, 7.249, -3.117], [0.0, 10.455, -1.039], [0.0, 4.554, -1.039], [2.078, 2.951, -1.039], [2.078, 8.852, -1.039], [4.156, 5.901, 1.039], [-2.078, 7.249, 1.039], [0.0, 5.901, 1.039], [2.078, 7.249, 1.039], [0.0, 10.455, 3.117], [0.0, 4.554, 3.117], [2.078, 2.951, 3.117], [2.078, 8.852, 3.117], [4.156, 5.901, 5.194], [-2.078, 7.249, 5.194], [0.0, 5.901, 5.194], [2.078, 7.249, 5.194], [0.057, 10.394, 7.192], [-0.056, 4.494, 7.192], [-2.078, 8.852, 7.321], [2.079, 8.688, 7.426], [0.137, 11.726, 9.218], [-0.135, 5.828, 9.216], [-2.079, 7.477, 9.597], [2.078, 7.085, 9.642], [2.077, 4.421, 11.078], [0.519, 10.248, 11.1], [-0.521, 4.355, 11.099], [-0.015, 1.568, 11.777], [0.014, 7.466, 11.774], [2.078, 8.59, 13.324], [-2.079, 8.638, 13.264], [2.078, 6.241, 13.339], [-2.078, 6.308, 13.429], [0.042, 10.431, 13.826], [-0.042, 4.53, 13.826], [0.0, 7.487, 15.175], [0.002, 1.589, 15.18], [-2.078, 3.44, 15.526], [2.081, 3.452, 15.483], [-2.081, 5.753, 15.796], [2.08, 5.73, 15.717], [-0.013, 10.259, 17.274], [0.014, 4.364, 17.27], [2.064, 7.747, 17.264], [-2.072, 7.808, 17.253], [-2.086, 5.728, 18.746], [2.083, 5.735, 18.774], [-2.085, 3.43, 19.018], [2.082, 3.428, 19.051], [0.012, 1.595, 19.31], [-0.01, 7.485, 19.286]]}}], "notes_on_the_results": {"notes": ["in cells 1 and 2 the two interfaces together are rich in the semiconductor's anions, as the search could choose among a face's endings and add atoms; a real contact with fewer to draw on could have another barrier", "a negative interface energy may mean that the two crystals gain by reacting, or may come from where a free chemical potential was put in its range. The barrier is that of the arrangements found, and another search could give a different one", "the search could add or remove atoms at the chemical potentials given, as if from a reservoir, and the interface energy includes what that gained; had the two crystals been their only source, with pure elements left over or the alloy's proportions shifted, the same cells would give 0.45 J/m², or less if those elements reacted in turn"]}, "run_times": ["structure search with the learned potential PET-MAD, 4 runs (80 to 137 atoms): 419 to 830 s each on 16 vCPUs (AMD EPYC).", "r²SCAN relaxation in our DFT code, 2 runs (80 to 86 atoms): 39 to 56 s each on 16 vCPUs (AMD EPYC).", "r²SCAN single point in our DFT code (80 atoms): 178 s on 16 vCPUs (AMD EPYC).", "r²SCAN single point in our DFT code (86 atoms): 83 s on 16 vCPUs (AMD EPYC)."]}